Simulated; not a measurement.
{"material": "amorphous C₈₅Si₁₅ at 2.106 g/cm³", "nominal_atomic_percent": {"C": 85.0, "Si": 15.0}, "how_its_cells_were_made": "Learned potentials (NEPs) cooled 6 melts of about 100 atoms (starting temperature 3900 to 4600 K) at 140 to 640 K/ps, at the stated density. Of several coolings of each, the amorphous one of lowest energy was annealed by the learned potential PET-MAD. The amorphous ones were 5 from NEP89. VASP, in r²SCAN+rVV10 without spin, then relaxed each glass's atoms at 0 K. Springs hindered gas molecules from forming while it was hot. The density is an input. So fast a quench leaves far more dangling bonds than a real film has, and the composition may really crystallise or unmix.", "remarks": ["Some of these results are doubtful; see the notes after them."], "cell": "Number 2 of 5. One cell's values scatter about the glass's.", "atoms_in_the_cell": {"C": 85, "Si": 15}, "structure": {"method": "A learned potential's quench, last relaxed in r²SCAN+rVV10 by our DFT code.", "cubic_cell_side_angstrom": 10.438, "positions_angstrom": {"C": [[2.32, 4.76, 5.73], [2.83, 3.56, 9.04], [0.62, 9.93, 1.1], [2.51, 10.12, 4.48], [8.21, 5.54, 2.59], [1.29, 1.41, 5.63], [8.13, 1.98, 0.32], [1.5, 0.22, 8.08], [6.87, 9.25, 2.03], [1.15, 4.9, 5.05], [8.24, 9.31, 2.46], [1.02, 2.46, 2.22], [1.93, 4.24, 0.74], [6.14, 1.76, 3.45], [6.42, 4.38, 6.78], [6.41, 0.81, 6.21], [6.16, 2.19, 5.89], [1.49, 9.76, 6.93], [7.7, 8.49, 6.23], [4.93, 0.85, 3.54], [4.06, 8.14, 5.15], [3.12, 7.06, 5.06], [5.57, 10.07, 0.13], [8.56, 9.52, 6.68], [6.02, 8.19, 2.35], [7.24, 6.25, 5.44], [0.85, 8.73, 9.47], [9.8, 4.31, 6.43], [7.09, 1.92, 2.45], [0.98, 5.66, 3.85], [8.78, 4.49, 0.4], [0.13, 3.05, 4.26], [6.1, 3.03, 6.99], [2.85, 4.57, 10.1], [6.3, 8.81, 5.95], [2.22, 2.29, 9.16], [8.29, 3.23, 0.94], [4.89, 10.33, 4.56], [6.92, 3.99, 4.38], [4.92, 1.0, 10.21], [0.66, 1.77, 4.45], [3.49, 5.8, 9.97], [9.3, 6.57, 6.85], [6.34, 2.69, 4.55], [1.73, 0.01, 5.66], [2.44, 3.61, 6.66], [10.39, 7.37, 6.88], [7.57, 4.31, 3.1], [1.93, 1.69, 0.08], [6.66, 10.26, 1.07], [0.77, 4.88, 2.72], [5.42, 7.84, 5.44], [8.9, 5.55, 1.29], [3.17, 4.06, 7.78], [1.39, 5.28, 1.49], [8.89, 0.05, 2.2], [1.19, 0.35, 0.14], [1.91, 1.58, 7.98], [3.78, 9.45, 4.72], [3.48, 7.07, 0.28], [1.65, 2.81, 1.04], [10.44, 4.0, 5.32], [8.08, 7.06, 6.16], [0.48, 8.47, 0.46], [5.33, 1.74, 9.17], [6.08, 5.36, 7.84], [6.93, 4.83, 5.54], [7.66, 0.97, 1.37], [8.89, 7.99, 2.69], [9.41, 5.15, 7.37], [2.46, 0.56, 3.33], [7.95, 6.86, 3.01], [5.91, 10.16, 5.58], [1.84, 2.26, 6.7], [0.49, 3.5, 2.97], [1.02, 1.13, 3.04], [1.21, 10.07, 9.34], [6.56, 7.25, 3.34], [3.68, 0.98, 2.74], [0.05, 10.37, 2.45], [6.22, 6.95, 4.63], [6.07, 2.46, 8.37], [3.28, 5.87, 5.8], [7.72, 3.2, 2.27], [6.97, 5.74, 8.8]], "Si": [[1.41, 7.95, 7.87], [10.2, 9.05, 6.1], [3.61, 7.47, 8.75], [10.42, 8.77, 3.69], [8.51, 4.58, 8.95], [7.62, 0.37, 7.56], [3.63, 1.46, 0.96], [1.8, 7.29, 3.7], [4.18, 5.62, 7.5], [1.89, 7.13, 1.31], [5.08, 8.06, 0.72], [9.22, 7.41, 0.86], [7.03, 7.29, 9.9], [7.94, 2.26, 8.94], [6.29, 9.27, 8.91]]}}, "density": {"method": "It's an input.", "g_per_cm3": 2.11}, "pressure": {"method": "The static pressure at that density, in r²SCAN+rVV10 by our DFT code.", "known_error": "It was within 1.5 GPa of VASP's in 19 films. It depends on the quench, and isn't a prediction of a deposited film's stress.", "gpa": -5.1}, "thermal_conductivity": {"method": "Calculated by the harmonic theory of Allen and Feldman, in r²SCAN+rVV10 without spin, by our plane-wave PAW DFT code. That relaxed the cell's atoms again at its volume, to 0.003 eV/Å, and found its force constants by perturbation theory, at 500 eV and the k-point (¼, ¼, ¼). They were interpolated to 4×4×4 wavevectors. The long-ranged forces of the Born charges are left out in this cell, where the filled and empty levels at that k-point, which may be a defect's, lie within 0.5 eV, and the levels there are smeared by 0.05 eV. A mode's diffusivity sums its couplings to the others by the heat flux, and we gave that sum's delta function a Gaussian's standard deviation of 2.2 meV, which is four spacings of the lower half of the modes. The modes have Bose–Einstein statistics, and the structure is frozen at every temperature. Anharmonicity, the long free paths of sound waves, any electrons' heat and a film's interfaces are left out.", "known_error": "It failed its check, and can read far too low. For 17 films of silicon nitride, silicon and carbon at room temperature, it gave a median 0.7 of the measured value, and 0.4 to 1.0 for eight in ten. It told them apart no better than one constant does. Hydrogenated silicon came out at a third of the measured value, and a bulk diamond-like carbon at under a tenth. Three carbon films read 0.8 to 1.5 at room temperature, and 0.4 to 0.9 at 100 K.", "cautions": ["Some of these results are doubtful; see the notes after them."], "at_300_k_w_per_m_k": 1.15, "along_x_y_and_z_at_300_k_w_per_m_k": [0.694, 1.43, 1.33], "by_temperature_w_per_m_k": {"100 K": 0.391, "150 K": 0.639, "200 K": 0.848, "250 K": 1.02, "300 K": 1.15, "400 K": 1.34, "500 K": 1.46, "600 K": 1.54}, "notes_on_the_results": {"cautions": ["In this cell, halving or doubling the Gaussian changes the value at 100 K by 11%."]}}, "notes_on_the_results": {"remarks": ["1 of the 6 melts ended with crystallites or stacked layers, and is left out."]}, "run_times": ["r²SCAN+rVV10 relaxation, perturbation theory and Allen–Feldman sums in our DFT code (100 atoms): 370 s on 16 vCPUs (AMD EPYC)."]}